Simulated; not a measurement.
{"formula": "Tl2CuCo3F12", "space_group": "P1", "property": "magnetic ground state among collinear orders", "method": {"name": "r²SCAN+U (U = 2.3 eV on Co)", "program": "dft", "known_error": "On oxides and halides with a U in our tests, it told rightly whether a magnet has a net moment or is an antiferromagnet in 158 of 184, missed measured ordered moments by 0.3 μB on average, and gave an order to 10 of 11 that really have none. Its competing phases and elements may have used any of our builds. Put on one zero, their energies agreed within 0.13 meV per atom in nine of ten, but about one magnetic run in fifty ended in another state."}, "notes": ["The moments are spins alone, and a site's is that within a sphere whose radius is about 0.4 of its atom's shortest bond.", "A label such as Co2 counts that element's sites, in the structure's order.", "The values with spin–orbit coupling rest on a further run, with no atom moved and the spins started along c. All the others leave it out.", "With a U, an order of the d orbitals can distort a crystal far more than it really does."], "caution": "Some of these results are doubtful; see the notes after them.", "structure": {"cell": {"a": 7.175, "b": 7.193, "c": 7.346, "alpha": 91.12, "beta": 118.41, "gamma": 119.23}, "sites": [["Tl", "1a", 0, 0, 0], ["Tl", "1a", 0.4967, 0.7329, 0.2544], ["Cu", "1a", 0.341, 0.487, 0.6644], ["Co", "1a", 0.3446, 0.9933, 0.6651], ["Co", "1a", 0.843, 0.4829, 0.6604], ["Co", "1a", 0.846, 0.4887, 0.1664], ["F", "1a", 0.0808, 0.4175, 0.3095], ["F", "1a", 0.0943, 0.824, 0.7221], ["F", "1a", 0.114, 0.4264, 0.7498], ["F", "1a", 0.1145, 0.8078, 0.3582], ["F", "1a", 0.2132, 0.1764, 0.5849], ["F", "1a", 0.4737, 0.8039, 0.742], ["F", "1a", 0.5815, 0.1791, 0.9715], ["F", "1a", 0.5941, 0.57, 0.6008], ["F", "1a", 0.5966, 0.1564, 0.6103], ["F", "1a", 0.6399, 0.5921, 0.0176], ["F", "1a", 0.7062, 0.4248, 0.3427], ["F", "1a", 0.9851, 0.5815, 0.9834]], "relaxed_in": "r²SCAN+U (U = 2.3 eV on Co)", "starting_structure": "a calculated one from the Alexandria database"}, "values": {"magnetic_order": "antiferromagnetic", "kind_of_order_is_decided_in_this_method": false, "net_moment_μB_per_formula_unit": 0.0, "site_moments_μB": {"Cu": [0.8, -0.8], "Co2": [2.62, -2.62], "Co3": [3.05, -3.05], "Co1": [3.1, -3.1], "F12": [0.09, -0.09], "F11": [0.05, -0.05], "F9": [0.11, -0.11], "F2": [0.15, -0.15], "F5": [0.03, -0.03], "F3": [0.03, -0.03], "F8": [0.08, -0.08], "F1": [0.16, -0.16], "F10": [0.13, -0.13]}, "with_spin_orbit": {"sizes_of_spin_moments_μB": {"Cu": 0.8, "Co": {"from": 2.61, "to": 3.1}, "F": {"from": 0.0, "to": 0.16}}}, "without_it_on_the_same_k_points": {"sizes_of_spin_moments_μB": {"Cu": 0.8, "Co": {"from": 2.62, "to": 3.1}, "F": {"from": 0.0, "to": 0.16}}}, "list_of_orders": [{"order": "spins opposed in half of the Co–Cu pairs at 3.59 Å, all of the Co–Co pairs at 3.63 Å, none at 3.67 Å, all at 3.69 Å and none of the Co–Cu pairs at 3.72 Å", "energy_meV_per_magnetic_atom": -40}, {"order": "the ground state's order (spins opposed in 3/4 of the Co–Cu pairs at 3.59 Å, half of the Co–Co pairs at 3.63 Å, half at 3.67 Å, all at 3.69 Å and none of the Co–Cu pairs at 3.72 Å)", "energy_meV_per_magnetic_atom": -38}, {"order": "spins opposed in all of the Co–Cu pairs at 3.59 Å, none of the Co–Co pairs at 3.63 Å, all at 3.67 Å, all at 3.69 Å and none of the Co–Cu pairs at 3.72 Å", "energy_meV_per_magnetic_atom": -37}, {"order": "Co opposed to Cu (spins opposed in all of the Co–Cu pairs at 3.59 Å, none of the Co–Co pairs at 3.63 Å, none at 3.67 Å, none at 3.69 Å and all of the Co–Cu pairs at 3.72 Å)", "energy_meV_per_magnetic_atom": -3.4}, {"order": "parallel spins", "energy_meV_per_magnetic_atom": 0}]}, "ground_state": {"method": "r²SCAN+U", "program": "dft", "energy_above_hull_meV_per_atom": 51}, "notes_on_the_results": {"notes": ["By their coarse meshes of k-points, the list's energies can be several meV off.", "The crystal's relaxation began in space group R-3m with 18 atoms in the primitive cell, and didn't keep that symmetry.", "The magnetic order is undecided, since the order that was lowest in rougher runs has no final run on this structure. The values are for the lowest that has one. Spins are opposed in all of the Co2–Cu pairs at 3.55 Å and in all of the Co1–Cu pairs at 3.56 Å. The pairs that F bridges at over 140° are Co–F–Co at 3.68 Å (143°) and 3.70 Å (141°), all opposed.", "This is the lowest state found from 49 collinear starts. The list's distances and energies, per Cu or Co atom, are from rougher runs with fewer k-points, on one structure from earlier in the search, far from the final one. With the two compared states relaxed and with the full k-points, this state lies 38 meV per Cu or Co atom below parallel spins. The order that is lowest in the list ends 14.3 meV per Cu or Co atom above this one. It seems to lack the change of structure that this one has. So that difference may be no coupling of the spins, and the pattern of the opposed spins is in doubt. The list leaves out further states, from −31 up.", "Parallel spins gain 6.4 meV per Cu or Co atom by a distortion that changes the crystal's symmetry, to which an opposed order led, and the comparison allows for that.", "The electrons with a U may settle in several states, and this is the lowest that a search found in this cell. The orbitals with a U have less symmetry than the starting structure, and the atoms were free to follow.", "The crystal has moments on Cu, which has no U, and in our tests on such compounds the gap in r²SCAN+U was typically a third of HSE06's."]}}